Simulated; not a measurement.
{"material": "amorphous Si₆₀H₂₁N₁₉ at 2.312 g/cm³", "nominal_atomic_percent": {"H": 21.0, "N": 19.0, "Si": 60.0}, "how_its_cells_were_made": "Learned potentials (NEPs) cooled 6 melts of about 115 atoms (starting temperature 2900 to 3300 K) at 6.4 to 29 K/ps, at the stated density. Of several coolings of each, the amorphous one of lowest energy was annealed by the learned potential PET-MAD. The amorphous ones were 6 from NEP89. VASP, in r²SCAN+rVV10 without spin, then relaxed each glass's atoms at 0 K. Springs hindered gas molecules from forming while it was hot. The density is an input. So fast a quench leaves far more dangling bonds than a real film has, and the composition may really crystallise or unmix.", "cell": "Number 2 of 6. One cell's values scatter about the glass's.", "atoms_in_the_cell": {"H": 24, "N": 22, "Si": 69}, "structure": {"method": "A learned potential's quench, last relaxed in r²SCAN+rVV10 by our DFT code.", "cubic_cell_side_angstrom": 11.77, "positions_angstrom": {"H": [[5.27, 2.18, 5.47], [8.07, 4.29, 11.12], [4.54, 0.06, 6.32], [0.8, 7.93, 0.15], [9.99, 0.18, 2.65], [6.03, 8.58, 9.03], [3.35, 10.61, 5.28], [5.99, 7.58, 11.15], [8.31, 8.03, 8.91], [4.69, 1.8, 7.99], [7.16, 3.57, 4.52], [7.87, 3.89, 7.34], [9.68, 7.8, 10.9], [3.04, 1.44, 3.12], [6.0, 3.48, 11.38], [10.14, 3.46, 7.03], [6.68, 5.62, 0.41], [7.73, 8.51, 1.07], [6.73, 3.88, 9.18], [6.57, 2.06, 8.85], [9.17, 10.44, 1.03], [7.74, 6.2, 6.63], [10.43, 5.31, 10.93], [2.63, 1.79, 0.01]], "N": [[7.86, 2.41, 1.1], [9.73, 1.52, 5.37], [9.06, 10.54, 5.36], [7.05, 6.78, 2.79], [4.95, 10.0, 10.98], [6.94, 3.19, 3.61], [10.49, 8.71, 6.69], [5.17, 2.24, 1.76], [7.07, 0.35, 6.11], [8.94, 7.95, 4.57], [6.98, 9.59, 3.61], [3.99, 11.56, 1.31], [6.62, 10.92, 1.34], [5.89, 0.92, 11.13], [11.15, 11.42, 7.12], [6.78, 9.36, 6.42], [7.93, 0.52, 3.44], [8.5, 0.68, 9.91], [6.22, 11.19, 8.73], [7.67, 9.94, 10.67], [8.7, 10.5, 8.03], [5.28, 0.17, 3.75]], "Si": [[4.24, 7.68, 1.65], [2.42, 7.87, 9.9], [1.72, 4.11, 2.47], [5.51, 0.73, 5.42], [4.29, 0.93, 2.54], [1.89, 5.49, 10.38], [6.29, 6.09, 7.0], [10.63, 8.08, 5.1], [6.78, 0.84, 9.63], [8.88, 7.06, 9.9], [5.83, 5.84, 1.94], [8.69, 6.67, 3.4], [3.26, 5.92, 7.2], [11.07, 1.28, 6.51], [3.36, 8.23, 7.78], [0.84, 9.25, 4.19], [5.47, 3.57, 2.84], [0.79, 6.13, 3.09], [1.16, 3.93, 0.18], [8.97, 3.33, 0.07], [3.56, 3.94, 4.08], [8.92, 10.76, 9.73], [10.01, 2.69, 4.03], [11.41, 8.7, 0.74], [5.88, 5.09, 9.1], [10.25, 5.91, 8.44], [5.46, 8.25, 6.69], [11.43, 2.35, 8.6], [10.76, 4.81, 0.54], [11.3, 0.47, 2.04], [6.17, 9.83, 9.81], [1.81, 0.72, 11.14], [8.11, 2.15, 2.82], [7.92, 9.28, 5.03], [1.9, 10.86, 5.51], [3.38, 2.49, 8.03], [9.92, 10.29, 6.86], [0.67, 9.3, 9.27], [8.48, 0.37, 5.07], [5.33, 11.31, 0.27], [11.49, 7.81, 7.78], [3.62, 4.58, 9.09], [1.18, 4.87, 6.65], [0.38, 2.28, 3.21], [1.62, 7.59, 6.35], [10.56, 6.77, 1.87], [1.01, 10.98, 7.67], [6.67, 11.18, 3.03], [9.79, 1.82, 10.24], [11.53, 5.9, 5.11], [2.54, 10.72, 0.76], [10.95, 10.23, 10.76], [1.2, 1.3, 5.14], [4.67, 5.55, 5.38], [1.68, 1.13, 8.88], [7.15, 10.83, 7.3], [4.43, 7.7, 4.7], [9.51, 4.85, 4.66], [11.33, 0.66, 11.54], [7.84, 9.92, 0.62], [9.13, 4.55, 6.9], [0.32, 4.58, 8.82], [6.01, 8.23, 3.1], [2.49, 7.74, 3.42], [0.7, 10.27, 2.14], [3.65, 8.95, 11.53], [6.23, 2.26, 0.41], [2.51, 3.0, 5.92], [6.81, 6.39, 10.78]]}}, "density": {"method": "It's an input.", "g_per_cm3": 2.31}, "pressure": {"method": "The static pressure at that density, in r²SCAN+rVV10 by our DFT code.", "known_error": "It was within 1.5 GPa of VASP's in 19 films. It depends on the quench, and isn't a prediction of a deposited film's stress.", "gpa": 2.3}, "thermal_conductivity": {"method": "Calculated by the harmonic theory of Allen and Feldman, in r²SCAN+rVV10 without spin, by our plane-wave PAW DFT code. That relaxed the cell's atoms again at its volume, to 0.003 eV/Å, and found its force constants by perturbation theory, at 500 eV and the k-point (¼, ¼, ¼). They were interpolated to 4×4×4 wavevectors. The long-ranged forces of the Born charges are left out in this cell, where the filled and empty levels at that k-point, which may be a defect's, lie within 0.5 eV, and the levels there are smeared by 0.05 eV. A mode's diffusivity sums its couplings to the others by the heat flux, and we gave that sum's delta function a Gaussian's standard deviation of 1.3 meV, which is four spacings of the lower half of the modes. The modes have Bose–Einstein statistics, and the structure is frozen at every temperature. Anharmonicity, the long free paths of sound waves, any electrons' heat and a film's interfaces are left out.", "known_error": "It failed its check, and can read far too low. For 17 films of silicon nitride, silicon and carbon at room temperature, it gave a median 0.7 of the measured value, and 0.4 to 1.0 for eight in ten. It told them apart no better than one constant does. Hydrogenated silicon came out at a third of the measured value, and a bulk diamond-like carbon at under a tenth. Three carbon films read 0.8 to 1.5 at room temperature, and 0.4 to 0.9 at 100 K.", "cautions": ["Some of these results are doubtful; see the notes after them."], "at_300_k_w_per_m_k": 0.659, "along_x_y_and_z_at_300_k_w_per_m_k": [0.631, 0.597, 0.748], "by_temperature_w_per_m_k": {"100 K": 0.359, "150 K": 0.489, "200 K": 0.57, "250 K": 0.623, "300 K": 0.659, "400 K": 0.702, "500 K": 0.725, "600 K": 0.739}, "notes_on_the_results": {"cautions": ["In this cell, halving or doubling the Gaussian changes the value at 100 K by 12%."]}}, "run_times": ["r²SCAN+rVV10 relaxation, perturbation theory and Allen–Feldman sums in our DFT code (115 atoms): 739 s on 16 vCPUs (AMD EPYC)."]}